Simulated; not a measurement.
{"formula": "Ca3IrN3", "space_group": "P6_3/m", "property": "orbital make-up of the electronic states", "method": {"name": "r²SCAN, with Löwdin's projections of the states", "program": "our DFT code", "known_error": "In our tests on 61 crystals, our DFT code and VASP agreed within 0.05 eV on a centre and 1 point on a share nine times in ten, but another choice of orbitals often changes a share by 10 to 60% of itself, and typically moves a centre by 0.1 eV, or by 0.3 for an early metal's d and 0.7 for a metal's p."}, "notes": ["Our DFT code projects the states on free atoms' orbitals, made orthogonal by Löwdin's method, and our own script averages over energy, so counts and shares are approximate.", "A shell's centre is the mean energy of the middle 80% of its filled states, over all its element's atoms, and its marks are the means around their 10% and 90% points. Its count includes its share of the bonds, so a formally empty shell has one too.", "What a shell has below the lowest energy that is counted, as in the 2s bands of N, O and F, is left out, so its count can be short.", "Energies are from the Fermi level, and states are counted down to −12 eV. A shell may have gaps between its marks, so its centre is a mean and needn't be a level. Weight in a distant band can pull a mark far out, and the centre too.", "Densities of states are of both spins, and are converged to about 5%, except beside narrow peaks and in dips. Those at the Fermi level are averaged over about 0.1 eV, so beside a steep edge they take in its tail.", "The rest of the states lies in shells that aren't named, such as most elements' outer s, or in no orbital, as between the atoms. Most metals' empty p shells aren't projected on, so their neighbours' counts and shares take in part of that weight.", "The empty d shell of Ca is projected on for the shares, and not for the counts.", "The d shell of Ca is wide enough to take in part of the neighbours' states, so its weight at the Fermi level can be too high.", "These states are calculated without spin–orbit coupling, which would split Ir 5d."], "caution": "The crystal's structure or ground state is in some doubt; see the notes after the results.", "values": {"filled_shells": {"Ir 5d": {"electrons_per_atom": 7.2, "centre_eV": -4.2, "lower_mark_eV": -6.1, "upper_mark_eV": -0.5}, "N 2p": {"electrons_per_atom": 4.5, "centre_eV": -3.67, "lower_mark_eV": -5.8, "upper_mark_eV": -1.0}}, "states_at_the_fermi_level_per_eV_per_atom": 0.48, "mean_states_per_eV_per_atom_in_ranges_from_the_fermi_level": {"−1.5 to 0 eV": 0.38, "−0.3 to 0 eV": 0.45, "0 to 0.3 eV": 0.37, "0 to 1.5 eV": 0.39}, "shares_at_the_fermi_level_percent": {"N 2p": 40, "Ir 5d": 30, "Ca 3d": 23, "the rest": 7}, "states_at_the_fermi_level_per_eV_per_atom_of_its_element": {"Ca 3d": 0.26, "Ir 5d": 1.0, "N 2p": 0.44}}, "structure": {"cell": {"a": 7.312, "c": 4.932}, "sites": [["Ca", "6h", 0.362, 0.0991, 0.25], ["Ir", "2c", "1/3", "2/3", 0.25], ["N", "6h", 0.101, 0.7154, 0.25]], "relaxed_in": "r²SCAN", "starting_structure": "a guess, made by putting other elements into another crystal's structure, and relaxing or resizing it with learned potentials"}, "ground_state": {"method": "r²SCAN", "program": "our DFT code", "energy_above_hull_meV_per_atom": 48, "magnetic_order": "none"}, "notes_on_the_results": {"notes": ["Within 1.5 eV of the Fermi level the density of states, per eV and atom and averaged over about 0.1 eV, is highest (1.18) at −0.65 eV. It stays above half of that from −0.78 to −0.43 eV. Unaveraged, it is under 0.002, as in a gap or a very light band, from about −2.23 to −0.78 eV.", "The remaining notes are on the crystal's structure and ground state.", "The crystal lies 48 meV per atom above another structure of this formula, one from OQMD in space group Cmcm."]}, "run_times": {"this_property": ["Our DFT code, r²SCAN single point with density of states, 2 runs (14 atoms, 252 k-points, 1,573-point k-mesh for the density of states): 17 to 19 s each on 16 vCPUs (AMD EPYC).", "Of these, the runs added for the analysis of the shells (methods run: r²SCAN) used 4.5 vCPU-minutes.", "Of these, the runs added for the analysis of the Fermi level (methods run: r²SCAN) used 5.1 vCPU-minutes.", "A calculation may also rest on runs that weren't added for it."]}}